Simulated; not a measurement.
{"formula": "CuRhO2", "space_group": "R-3m", "property": "point defect", "of": {"defect": "interstitial H"}, "method": {"name": "HSE06 supercell at one k-point, with the atoms held where r²SCAN left them after a search in PBEsol, and corrected for its size", "program": "VASP 6.6.1, with our DFT code for the band gap and the permittivities, and pydefect 0.10.1 for the correction", "known_error": "Hydrogen's levels were 0.09 eV from measured ones on average in eight semiconductors."}, "notes": ["Charges from +1 to −1 were calculated, in a supercell of 72 atoms whose images lie 9.6 Å apart. There, at one mean-value k-point, away from Γ, VASP relaxed twelve defect structures with PBEsol, and then, with r²SCAN, the best at each charge that the defect held. A relaxation stops, often at its first step in the second functional, once it is predicted to gain under 4 meV more in the first or 8 meV in the second, and that gain is counted. One that runs out of steps may have up to 50 meV left. The size correction (after Kumagai and Oba) uses a static permittivity of 9.2 to 12.3 by axis.", "Only its likeliest places were calculated, so a lower one may have been missed. Only the nearest neighbours are listed, so longer bonds may be left out.", "The remaining notes are on the crystal's structure and ground state.", "r²SCAN puts Cu's and Ag's filled d levels too high, so such a compound's gap is typically 0.8 to 1.5 eV too narrow, and can close."], "caution": "Some of these results are doubtful; see the notes after them.", "structure": {"cell": {"a": 3.085, "c": 17.024}, "sites": [["Cu", "3a", 0, 0, 0], ["Rh", "3b", 0, 0, 0.5], ["O", "6c", 0, 0, 0.1072]], "relaxed_in": "r²SCAN", "starting_structure": "a measured one from the Crystallography Open Database"}, "values": {"host_band_gap_eV": 2.25, "stable_charges": [1, 0], "further_charges_may_be_stable": true, "transition_levels": [{"charges": "+1/0", "above_valence_band_eV": 0.64, "below_conduction_band_eV": 1.61}]}, "ground_state": {"method": "r²SCAN", "program": "our DFT code", "energy_above_hull_meV_per_atom": 0, "magnetic_order": "none"}, "notes_on_the_results": {"notes": ["VASP then ran HSE06 on three of the defect's structures and on the perfect cell, with the atoms held. Those are the states that were stable in r²SCAN or might become so, and the hybrid hasn't tested any other charge. The valence-band top is the perfect cell's highest level, moved by r²SCAN's step from its k-point to the true top, and the gap of 2.3 eV is HSE06's by our DFT code.", "A charge of −1 isn't counted, since its last carriers may belong to the host, and stay near the defect only in so small a cell. But it may be a real state of the defect.", "As the Fermi level rises through the gap, the defect's charge seems to go from +1 to 0, then −1. (+1/0) lies 0.64 eV above the valence-band top and 1.61 eV below the conduction-band bottom. (0/−1) isn't settled, and came out 1.94 eV above the valence-band top and 0.32 eV below the conduction-band bottom.", "Counting from the valence-band top, the study from r²SCAN's energies, in the same gap, has (+1/0) at 0.48 eV.", "At a charge of +1, it has 1 O at 1.00 Å. At a charge of 0, with one unpaired electron and 72% of the atoms' spin on three Cu and one H, it has 3 Cu at 1.72 Å. At a charge of −1, it has 3 Cu at 1.71 Å."]}, "run_times": {"this_property": ["Our DFT code, r²SCAN single point (4 atoms, 256 k-points): 4 s on 4 vCPUs (AMD EPYC).", "Our DFT code, HSE06 single point with band energies (4 atoms, 432 k-points, bands at 4 k-points): 44 s on 16 vCPUs (AMD EPYC).", "Our DFT code, r²SCAN single point with band energies (4 atoms, 400 k-points, bands at 4 k-points): 6 s on 4 vCPUs (AMD EPYC).", "Our DFT code, r²SCAN DFPT Γ-point phonons, permittivity and Born charges with their ground state (4 atoms, 500 k-points, further k-points of its own for the field's response): 29 s on 4 vCPUs (Intel Xeon Platinum 8488C).", "pydefect, finite-size charge corrections, 14 runs: 2 to 5 s each on 4 vCPUs (AMD EPYC), summing to 33 s.", "Its runs, timed or not, include those on the perfect crystal, and the semilocal search for the defect's structures."]}}